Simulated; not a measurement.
{"formula": "Cs5RbAu6", "space_group": "Immm", "property": "orbital make-up of the electronic states", "method": {"name": "r²SCAN, with Löwdin's projections of the states", "program": "our DFT code", "known_error": "In our tests on 61 crystals, our DFT code and VASP agreed within 0.05 eV on a centre and 1 point on a share nine times in ten, but another choice of orbitals often changes a share by 10 to 60% of itself, and typically moves a centre by 0.1 eV, or by 0.3 for an early metal's d and 0.7 for a metal's p."}, "notes": ["Our DFT code projects the states on free atoms' orbitals, made orthogonal by Löwdin's method, and our own script averages over energy, so counts and shares are approximate.", "A shell's centre is the mean energy of the middle 80% of its filled states, over all its element's atoms, and its marks are the means around their 10% and 90% points. Its count includes its share of the bonds, so a formally empty shell has one too.", "Energies are from the valence-band top, and states are counted down to −12 eV, or −17 for Cs 5p and Rb 4p. A shell may have gaps between its marks, so its centre is a mean and needn't be a level. Weight in a distant band can pull a mark far out, and the centre too.", "The shares of the highest filled and the lowest empty state are means over any states that are degenerate with them. Those within 0.3 eV can differ, since a flatter band nearby can outweigh that state.", "The empty d shell of Cs isn't projected on, so the other atoms' shares take in part of that weight.", "These states are calculated without spin–orbit coupling, which would split Au 5d, Cs 5p and Rb 4p.", "The remaining notes are on the crystal's structure and ground state.", "In an intermetallic compound, boride, carbide or silicide of a transition metal, the gap in r²SCAN can be too wide as well as too narrow."], "caution": "Some of these results are doubtful; see the notes after them.", "structure": {"cell": {"a": 6.013, "b": 8.482, "c": 18.026}, "sites": [["Cs", "2a", 0, 0, 0], ["Cs", "4i", 0, 0, 0.3306], ["Cs", "4j", 0.5, 0, 0.165], ["Rb", "2d", 0.5, 0, 0.5], ["Au", "4h", 0, 0.2381, 0.5], ["Au", "8l", 0, 0.256, 0.1634]], "relaxed_in": "r²SCAN", "starting_structure": "a calculated one from the Alexandria database"}, "values": {"filled_shells": {"Cs 5p": {"electrons_per_atom": 6.0, "centre_eV": -8.75, "lower_mark_eV": -9.1, "upper_mark_eV": -8.4}, "Rb 4p": {"electrons_per_atom": 6.0, "centre_eV": -11.31, "lower_mark_eV": -11.3, "upper_mark_eV": -11.3}, "Au 5d": {"electrons_per_atom": 9.9, "centre_eV": -2.34, "lower_mark_eV": -2.5, "upper_mark_eV": -2.1}}, "shares_within_0.3_eV_of_the_valence_band_top_percent": {"the rest": 100}, "shares_within_0.3_eV_of_the_conduction_band_bottom_percent": {"the rest": 100}, "shares_of_the_highest_filled_state_percent": {"the rest": 100}, "shares_of_the_lowest_empty_state_percent": {"the rest": 100}}, "ground_state": {"method": "r²SCAN", "program": "our DFT code", "energy_above_hull_meV_per_atom": 11, "magnetic_order": "none"}, "notes_on_the_results": {"notes": ["The highest energy at which Cs 5p holds most of the states is −8.33 eV, and the next band begins 5.20 eV above that. The highest energy at which Rb 4p holds most of the states is −11.28 eV, and the next band begins 2.05 eV above that.", "The rest of the states lies in shells that aren't named, such as most elements' outer s, or in no orbital, as between the atoms. At the valence-band top and conduction-band bottom it is so large that the named shells are a poor description. Most metals' empty p shells aren't projected on, so their neighbours' counts and shares take in part of that weight."]}, "run_times": {"this_property": ["Our DFT code, r²SCAN single point with density of states (12 atoms, 5×5×5 k-mesh, 10×10×10 k-mesh for the density of states): 55 s on 16 vCPUs (Intel Xeon)."]}}